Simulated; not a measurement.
{"formula": "LaAgOS", "space_group": "P4/nmm", "property": "point defect", "of": {"defect": "interstitial H"}, "method": {"name": "r²SCAN supercell at one k-point, searched from several starting structures in PBEsol, corrected for its size, and set against HSE06's band edges", "program": "VASP 6.6.1, with our DFT code for the band edges and the permittivity, and pydefect 0.10.1 for the correction", "known_error": "Hydrogen's levels were 0.07 eV from measured ones on average in eight semiconductors; formation energies were 0.5 eV off for Schottky and Frenkel pairs, nearly all in halides, and a like calculation of neutral oxygen vacancies was 0.8 eV off."}, "notes": ["Charges from +1 to −1 were calculated, in a supercell of 64 atoms whose images lie 11.5 Å apart. There, at one mean-value k-point, away from Γ, VASP relaxed twelve defect structures with PBEsol, and then, with r²SCAN, the best at each charge that the defect held. A relaxation stops, often at its first step in the second functional, once it is predicted to gain under 4 meV more in the first or 8 meV in the second, and that gain is counted. One that runs out of steps may have up to 50 meV left. The size correction (after Kumagai and Oba) uses a static permittivity of 16 to 32 by axis.", "Only its likeliest places were calculated, so a lower one may have been missed. Only the nearest neighbours are listed, so longer bonds may be left out.", "The remaining notes are on the crystal's structure and ground state.", "r²SCAN puts Cu's and Ag's filled d levels too high, so such a compound's gap is typically 0.6 to 1.1 eV too narrow, and can close."], "caution": "Some of these results are doubtful; see the notes after them.", "structure": {"origin_choice": 2, "cell": {"a": 4.069, "c": 9.1}, "sites": [["Ag", "2a", 0.75, 0.25, 0], ["La", "2c", 0.25, 0.25, 0.3646], ["O", "2b", 0.75, 0.25, 0.5], ["S", "2c", 0.25, 0.25, 0.8081]], "relaxed_in": "r²SCAN", "starting_structure": "a measured one from the Crystallography Open Database"}, "values": {"host_band_gap_eV": 2.38, "stable_charges": [1, -1], "transition_levels": [{"charges": "+1/-1", "above_valence_band_eV": 1.76, "below_conduction_band_eV": 0.61}], "formation_energy_with_fermi_level_at_valence_band_top_eV": {"+1": -0.01, "0": 2.31, "-1": 3.51}, "formation_energy_with_fermi_level_in_mid_gap_eV": 1.18, "growth_for_these_energies": {"favours_the_defect": "most", "chemical_potentials_from_elements_at_0_K_eV": {"H": -0.71}, "in_equilibrium_with": ["H₂ gas at 1000 K and 1 bar"]}}, "ground_state": {"method": "r²SCAN", "program": "our DFT code", "energy_above_hull_meV_per_atom": 0, "magnetic_order": "none"}, "notes_on_the_results": {"notes": ["The perfect crystal gains by a distortion that a defect or a carrier set off in another calculation, so it is probably unstable at 0 K, and these numbers are for the undistorted form.", "Aligned by the mean electrostatic potential, HSE06's valence-band top lies 0.46 eV below r²SCAN's, and its conduction-band bottom 0.14 eV above r²SCAN's, whose gap is 1.77 eV with the supercell's settings. Unless it is said below, a deep level stays put while those edges move, so its depth changes by that edge's shift.", "The level (+1/−1) takes more than one electron at once (negative U), and there the charge 0 lies 0.56 eV higher.", "At a charge of +1, it has 1 O at 0.98 Å. At a charge of −1, it has 3 Ag at 1.99 to 2.22 Å and 1 La at 2.38 Å.", "At a charge of +1 at least one starting structure didn't settle, or rearranged the whole cell, and is left out.", "H₂ is taken as no richer than at 1000 K and 1 bar, and all else is at 0 K. Steam and hydrogen's other gaseous compounds are counted only as solids at 0 K, so in a crystal that hydrogen reduces easily the true formation energy is higher. With the Fermi level less than 0.01 eV above the valence-band top its energy is below zero, so it would form until it had pushed the Fermi level back."]}, "run_times": {"this_property": ["Our DFT code, r²SCAN single point (8 atoms, 64 k-points): 6 s on 4 vCPUs (AMD EPYC).", "Our DFT code, HSE06 single point (8 atoms, 64 k-points): 19 s on 16 vCPUs (AMD EPYC).", "Our DFT code, r²SCAN single point with band energies (8 atoms, 128 k-points, bands at 4 k-points): 9 s on 4 vCPUs (AMD EPYC).", "Our DFT code, r²SCAN DFPT Γ-point phonons, permittivity and Born charges with their ground state (8 atoms, 100 k-points, further k-points of its own for the field's response): 22 s on 16 vCPUs (AMD EPYC).", "pydefect, finite-size charge corrections, 13 runs: 2 to 3 s each on 4 vCPUs, summing to 27 s.", "Its runs, timed or not, include those on the perfect crystal, and any on an element, but not those behind its hull of competing phases."]}}